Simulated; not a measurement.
{"molecule": "Zr(SH)", "what": "How (sulfanyl)zirconium ionises, takes up an electron and breaks into ions, in the gas", "formula": "HSZr", "ligands": {"SH": "sulfanyl"}, "about": "Each species is calculated as one molecule in vacuum, in its lowest form found. Molecules are chosen to fill series, and some have never been made.", "series": ["The ions of M(SH), in the gas", "The ions of ZrX, in the gas", "The ions of Zr(SH)ₙ, in the gas", "Ions by the loss of SH from M(SH), in the gas", "Ions by the loss of X from ZrX, in the gas", "Ions by the loss of SH from Zr(SH)ₙ, in the gas"], "method": {"program": "PySCF 2.15.1, with density fitting. Our own code converges most of its orbitals, by direct minimisation, moves the atoms, and does some of its sums in a faster order.", "structures": "Relaxed in ωB97X-D3(BJ) and def2-TZVP (def2-SVP on C and H past 12 atoms), with core potentials beyond Kr, and with diffuse s and p functions for an anion. Differences of its forces gave the harmonic vibrations. Hirshfeld's charges and spins rest on spherical, spin-restricted Hartree–Fock atoms in their ground configurations, with fractional fillings.", "search": "A neutral's shapes, conformers and spins were searched with the learned potential OrbMol-v2, and then with DFT. Each ion was relaxed in its likely spins, first in def2-SVP, from the neutral's structure, from forms that the potential proposed and, with up to 8 atoms, from stretched and bent ones. It's the lowest form that any start reached, even if its bonds changed. Other isomers weren't searched for, and may lie lower.", "energies": "Differences of single points on those structures, with all electrons and scalar relativity (X2C), in x2c-TZVPPall with diffuse s, p and d functions (on H, x2c-TZVPall with a diffuse s). Each electronic state is the lowest found in ωB97X-D3(BJ), and the other methods start from it. Open shells are unrestricted, and so is a singlet where that was found to lower it. The main method is ωB97M-V, whose VV10 term is added after convergence, and B2GP-PLYP is a double hybrid. Each species has the spin that is lowest in ωB97M-V, unless all three other functionals put another lower. PBE0, and r²SCAN more so, tend to spread a hole or an extra electron too widely, which makes such ions too stable. An anion counts only if it holds its electron, in ωB97M-V and at its own structure, since the energy of one that doesn't depends on the basis.", "CCSD(T)": "On BHandHLYP's determinant of the same state, in x2c-QZVPPall with diffuse s to f functions (on H, x2c-TZVPPall with diffuse s and p). The empty orbitals are cut to the natural ones with fillings over about 10⁻⁴, and MP2 adds the rest. The valence is correlated, with the outer core of groups 1 to 12 and the filled d shell of groups 13 and 14. It isn't extrapolated to a complete basis.", "shared_terms": "Every method's value includes the same spin–orbit shift, from two-component X2C with Boettger's screening, in a split-valence basis, with 30% exact and 70% non-collinear Slater exchange, whose spin part is scaled where a transition metal's spin would otherwise change. In tests that scaling itself lowered a state by up to 0.14 eV (2% of an ionisation energy), and which states had it isn't recorded. The shift can also miss much of a degenerate level's lowering, which matters most in small radicals of heavy metals. Adiabatic values and thresholds are for 0 K, with the same unscaled zero-point energies. Vertical ones have none. An affinity is positive where the anion lies below the neutral.", "neutrals_whose_search_was_refined_in_PBE0-D3(BJ)_in_dft": ["SH"]}, "checks_against_measurements": ["On 24 measured vertical ionisation energies of transition metals' compounds (d⁰ and d¹⁰ halides and oxides, metallocenes and two carbonyls), ωB97M-V is off by a mean of 0.22 eV (2.3%), which passes the limit of 5% that was set beforehand, as do its trends. It had no case like this one, so this counts as unchecked.", "On 23 measured adiabatic ionisation energies of transition metals' compounds (small oxides, carbonyls, Cp compounds and three monofluorides), ωB97M-V is off by a mean of 0.22 eV (2.9%), which passes the limit of 5% that was set beforehand, as do its trends. It had no case like this one, so this counts as unchecked.", "On 36 measured adiabatic electron affinities of transition metals' compounds (mostly oxides and carbonyls, with only two halides), ωB97M-V is off by a mean of 0.20 eV (9.8%), which passes the limit of 12% that was set beforehand, as do its trends. It had no case like this one, so this counts as unchecked.", "On 14 measured vertical detachment energies (two thirds of them of metal halides' closed-shell anions), ωB97M-V is off by a mean of 0.13 eV (2.7%), but that is too few to judge. It gave no value for 1 more. Its mean signed error is -2.0%, and its largest is 0.22 eV. Its differences between related molecules are 17% off, and 5 of the 5 that are clearly not zero have the right sign. The other methods' mean errors are PBE0-D3(BJ) 11.1% on 14, r²SCAN-D4 15.0% on 14, B2GP-PLYP-D3(BJ) 5.4% on 14, CCSD(T) 1.2% on 14.", "On 16 measured thresholds of dissociative ionisation (of halomethanes, three hydrides and three carbonyls), ωB97M-V is off by a mean of 0.25 eV (2.1%), which passes the limit of 3% that was set beforehand, as do its trends. It had no case like this one, so this counts as unchecked.", "Vertical affinities and the other thresholds have no check of their own."], "check_of_the_search": "120 of these molecules, of up to 25 atoms, were drawn at random and calculated again from other starts, with twice the search. Of 63 main-group ones, 59 kept their ionisation energies and adiabatic affinity within 0.05 eV (about 0.5% of an ionisation energy), and in 1 a value changed by over 0.2 eV or only one search found the ion. Of 57 with a transition metal, 54 kept their ionisation energies and adiabatic affinity within 0.05 eV (about 0.5% of an ionisation energy), and in none a value changed by over 0.2 eV or only one search found the ion.", "check_in_a_second_code": "Psi4 1.11 repeated ωB97M-V's single points for 56 small molecules drawn at random, from its own first guess and with no search for the electronic state. Of 99 adiabatic ionisation energies and affinities, 88 agree within 0.02 eV (about 0.2% of an ionisation energy, or 1% of an affinity), and 9 differ by over 0.1 eV. In 8 of those Psi4's total energies are the higher, as they would be if it stopped in a higher state. The median difference is 0.3 meV. ", "doubts": ["One determinant may give only part of the spin–orbit lowering of the free Zr, so thresholds that produce it may be too high.", "One determinant may give only part of the spin–orbit lowering of the free Zr⁺, so thresholds that produce it may be too high.", "One determinant may give only part of the spin–orbit lowering of the free Zr⁻, so thresholds that produce it may be too high.", "Some of these results are doubtful; see the notes after them."], "ionisation": {"vertical_ionisation_energy": {"eV": {"ωB97M-V": 6.41, "PBE0-D3(BJ)": 6.55, "r²SCAN-D4": 6.58, "B2GP-PLYP-D3(BJ)": 6.37, "CCSD(T)": 6.41}, "agreement": "They agree on its sign, and span 0.21 eV (3% of ωB97M-V's).", "of_which_eV": {"spin–orbit": 0.0}}, "adiabatic_ionisation_energy": {"eV": {"ωB97M-V": 6.3, "PBE0-D3(BJ)": 6.44, "r²SCAN-D4": 6.47, "B2GP-PLYP-D3(BJ)": 6.28, "CCSD(T)": 6.31}, "agreement": "They agree on its sign, and span 0.19 eV (3% of ωB97M-V's).", "of_which_eV": {"zero-point": 0.0, "spin–orbit": 0.0}}, "the_ion's_relaxation_from_the_neutral's_structure_in_ωB97M-V_eV": -0.1, "the_orbital_that_is_emptied_in_ωB97M-V": {"percent_on": {"Zr 4d": 66, "Zr 5s": 26, "beyond the free atoms' filled and partly filled shells": 5}, "rms_radius_Å": 1.7, "without_that_electron_it_is_a": "triplet"}}, "attachment": {"vertical_electron_affinity": {"eV": {"ωB97M-V": 1.06, "PBE0-D3(BJ)": 0.87, "r²SCAN-D4": 0.81, "B2GP-PLYP-D3(BJ)": 0.99, "CCSD(T)": 1.22}, "agreement": "They agree on its sign, and span 0.41 eV (39% of ωB97M-V's).", "of_which_eV": {"spin–orbit": 0.0}}, "adiabatic_electron_affinity": {"the_ion_is": "rearranged", "eV": {"ωB97M-V": 2.67, "PBE0-D3(BJ)": 2.51, "r²SCAN-D4": 2.55, "B2GP-PLYP-D3(BJ)": 2.76, "CCSD(T)": 3.01}, "agreement": "They agree on its sign, and span 0.50 eV (19% of ωB97M-V's).", "of_which_eV": {"zero-point": 0.07, "spin–orbit": 0.02}}, "anion's_vertical_detachment_energy": {"the_ion_is": "rearranged", "eV": {"ωB97M-V": 1.58, "PBE0-D3(BJ)": 1.52, "r²SCAN-D4": 1.51, "B2GP-PLYP-D3(BJ)": 1.46, "CCSD(T)": 1.65}, "agreement": "They agree on its sign, and span 0.19 eV (12% of ωB97M-V's).", "of_which_eV": {"spin–orbit": 0.02}}, "the_ion's_relaxation_from_the_neutral's_structure_in_ωB97M-V_eV": -1.52, "the_extra_electron's_orbital_in_the_relaxed_anion_in_ωB97M-V": {"percent_on": {"Zr 5s": 50, "Zr 4d": 26, "S 3p": 4, "beyond the free atoms' filled and partly filled shells": 16}, "rms_radius_Å": 2.1, "note": "One of the two states is a broken-symmetry singlet, which can make this orbital too local.", "without_that_electron_it_is_a": "doublet"}, "notes": ["Zr(SH)⁻ has 1 stretched or broken S–H bond (3.54 Å) and 1 new Zr–H contact at a bonding distance (1.92 Å).", "A spectrum is unlikely to show the adiabatic value, since that form is so unlike the neutral, and a barrier may lie between them.", "In the search's def2-SVP, the lowest form with the neutral's bonds is a triplet 1.7 eV higher, which may not be a minimum."]}, "breaking": {"a_threshold_is": "The least energy that an electron has to bring, for two parts at rest in their lowest forms. An ion can appear later than that, since no barrier or rate of breaking is calculated, and attachment happens only at the molecule's resonances, which aren't calculated either. A negative threshold means that the step gives out energy. To break a bond into neutrals or an ion pair, an electron usually has to excite the molecule first, which can take several eV more than the energy given. Only the breaks that are listed were calculated, and another, such as one within a ligand or the loss of H2 or HX, may need less.", "breaks": [{"parts": [{"species": "Zr", "name": "zirconium atom", "spins": {"Zr": "triplet", "Zr⁺": "quartet", "Zr⁻": "quartet"}, "in_ωB97M-V_eV": {"adiabatic ionisation energy": 6.56, "adiabatic electron affinity": 0.29}}, {"species": "SH", "name": "sulfanyl radical", "spins": {"SH": "doublet", "SH⁺": "triplet", "SH⁻": "singlet"}, "in_ωB97M-V_eV": {"adiabatic ionisation energy": 10.39, "adiabatic electron affinity": 2.27}}], "thresholds": [{"bond dissociation energy at 0 K": "Zr(SH) → Zr + SH", "eV": {"ωB97M-V": 3.41, "PBE0-D3(BJ)": 3.86, "r²SCAN-D4": 3.88, "B2GP-PLYP-D3(BJ)": 3.46, "CCSD(T)": 3.31}, "agreement": "They agree on its sign, and span 0.57 eV (17% of ωB97M-V's).", "of_which_eV": {"zero-point": -0.05, "spin–orbit": -0.07}}, {"dissociative ionisation": "e⁻ + Zr(SH) → Zr⁺ + SH + 2 e⁻", "eV": {"ωB97M-V": 9.97, "PBE0-D3(BJ)": 10.18, "r²SCAN-D4": 10.24, "B2GP-PLYP-D3(BJ)": 9.98, "CCSD(T)": 9.94}, "agreement": "They agree on its sign, and span 0.30 eV (3% of ωB97M-V's).", "of_which_eV": {"zero-point": -0.05, "spin–orbit": -0.03}, "dissociation_energy_of_Zr(SH)⁺_into_these_in_ωB97M-V_eV": 3.67}, {"dissociative ionisation": "e⁻ + Zr(SH) → Zr + SH⁺ + 2 e⁻", "eV": {"ωB97M-V": 13.8, "PBE0-D3(BJ)": 14.21, "r²SCAN-D4": 14.25, "B2GP-PLYP-D3(BJ)": 13.75, "CCSD(T)": 13.65}, "agreement": "They agree on its sign, and span 0.60 eV (4% of ωB97M-V's).", "of_which_eV": {"zero-point": -0.06, "spin–orbit": -0.04}, "dissociation_energy_of_Zr(SH)⁺_into_these_in_ωB97M-V_eV": 7.5}, {"dissociative attachment": "e⁻ + Zr(SH) → Zr⁻ + SH", "eV": {"ωB97M-V": 3.12, "PBE0-D3(BJ)": 3.25, "r²SCAN-D4": 3.21, "B2GP-PLYP-D3(BJ)": 3.26, "CCSD(T)": 3.0}, "agreement": "They agree on its sign, and span 0.26 eV (8% of ωB97M-V's).", "of_which_eV": {"zero-point": -0.05, "spin–orbit": -0.02}, "dissociation_energy_of_Zr(SH)⁻_into_these_in_ωB97M-V_eV": 5.79}, {"dissociative attachment": "e⁻ + Zr(SH) → Zr + SH⁻", "eV": {"ωB97M-V": 1.15, "PBE0-D3(BJ)": 1.67, "r²SCAN-D4": 1.67, "B2GP-PLYP-D3(BJ)": 1.28, "CCSD(T)": 1.06}, "agreement": "They agree on its sign, and span 0.61 eV (53% of ωB97M-V's).", "of_which_eV": {"zero-point": -0.05, "spin–orbit": -0.04}, "dissociation_energy_of_Zr(SH)⁻_into_these_in_ωB97M-V_eV": 3.81}, {"ion pair": "e⁻ + Zr(SH) → Zr⁺ + SH⁻ + e⁻", "eV": {"ωB97M-V": 7.71, "PBE0-D3(BJ)": 7.99, "r²SCAN-D4": 8.03, "B2GP-PLYP-D3(BJ)": 7.8, "CCSD(T)": 7.69}, "agreement": "They agree on its sign, and span 0.34 eV (4% of ωB97M-V's).", "of_which_eV": {"zero-point": -0.05, "spin–orbit": 0.0}}]}], "notes": ["In ωB97M-V the lowest dissociative ionisation here is e⁻ + Zr(SH) → Zr⁺ + SH + 2 e⁻, at 9.97 eV. It's the lowest in the other methods too.", "In ωB97M-V the lowest dissociative attachment here is e⁻ + Zr(SH) → Zr + SH⁻, at 1.15 eV. It's the lowest in the other methods too."]}, "structures": [{"species": "Zr(SH)", "spin": "quartet", "⟨S²⟩_in_ωB97M-V": 3.76, "spins_relaxed": ["doublet", "quartet"], "electronic_energies_of_other_low_spins_over_this_one_eV": {"doublet": {"ωB97M-V": 0.0, "PBE0-D3(BJ)": 0.2, "r²SCAN-D4": 0.22, "B2GP-PLYP-D3(BJ)": 0.05, "note": "This is a mixture of spins (⟨S²⟩ is 1.11 in ωB97M-V), so the pure doublet's gap may differ much."}}, "starts_relaxed": {"by the learned potential": 18, "by DFT": 10}, "in_ωB97X-D3(BJ)": {"parts": [{"part": "Zr", "count": 1, "Hirshfeld_charge_e": 0.24, "Hirshfeld_spin": 2.91}, {"part": "SH", "count": 1, "distances_Å": {"Zr–S": 2.425}, "Hirshfeld_charge_e": -0.24, "Hirshfeld_spin": 0.09}], "zero_point_energy_eV": 0.218, "harmonic_wavenumbers_cm⁻¹": "359 472 2687", "atoms_Å": "Zr 0.000 0.000 0.000; S -1.296 1.436 -1.463; H -0.306 2.068 -2.124"}}, {"species": "Zr(SH)⁺", "spin": "triplet", "⟨S²⟩_in_ωB97M-V": 2.01, "spins_relaxed": ["singlet", "triplet", "quintet"], "electronic_energies_of_other_low_spins_over_this_one_eV": {"singlet": {"ωB97M-V": 0.2, "PBE0-D3(BJ)": 0.23, "r²SCAN-D4": 0.24, "B2GP-PLYP-D3(BJ)": 0.21, "note": "This is a mixture of spins (⟨S²⟩ is 1.00 in ωB97M-V), so the pure singlet's gap may differ much. It's probably about twice as large."}}, "starts_relaxed": {"by the learned potential": 42, "by DFT": 12}, "in_ωB97X-D3(BJ)": {"parts": [{"part": "Zr", "count": 1, "Hirshfeld_charge_e": 0.97, "Hirshfeld_spin": 1.97}, {"part": "SH", "count": 1, "distances_Å": {"Zr–S": 2.328}, "Hirshfeld_charge_e": 0.03, "Hirshfeld_spin": 0.03}], "zero_point_energy_eV": 0.218, "harmonic_wavenumbers_cm⁻¹": "393 510 2621", "atoms_Å": "Zr 0.000 0.000 0.000; S -1.347 1.342 -1.343; H -0.254 1.898 -1.928"}}, {"species": "Zr(SH)⁻", "spin": "singlet", "⟨S²⟩_in_ωB97M-V": 0.47, "spins_relaxed": ["singlet", "triplet", "quintet"], "starts_relaxed": {"by the learned potential": 42, "by DFT": 12}, "in_ωB97X-D3(BJ)": {"parts": [{"part": "Zr", "count": 1, "Hirshfeld_charge_e": -0.14, "Hirshfeld_spin": 0.02}, {"part": "SH", "count": 1, "distances_Å": {"Zr–S": 2.234}, "Hirshfeld_charge_e": -0.86, "Hirshfeld_spin": -0.02}], "zero_point_energy_eV": 0.146, "harmonic_wavenumbers_cm⁻¹": "375 512 1464", "atoms_Å": "Zr 0.000 0.000 0.000; S -0.127 1.612 1.543; H -0.207 -1.807 0.611"}}], "notes_on_the_results": {"doubts": ["The doublet of Zr(SH) lies too close to its quartet to be sure of its spin.", "In ωB97M-V, Zr(SH)⁻ is a mixture of spins (⟨S²⟩ is 0.47, against 0.00 for a pure singlet), and no energy is corrected for that.", "In the reference determinant of B2GP-PLYP-D3(BJ), Zr(SH)⁻ at the neutral's structure is a mixture of spins (⟨S²⟩ is 2.19, against 2.00 for a pure triplet), which makes B2GP-PLYP-D3(BJ) less sure.", "In ωB97M-V the neutral is 1.02 eV lower at the anion's structure than at its own, so it has a lower form."]}, "run_times": ["search over shapes, conformers and spins, with the learned potential OrbMol-v2 (3 atoms): 16 s on 4 vCPUs (AMD EPYC).", "ωB97X-D3(BJ) relaxations of a neutral species, with its vibrations, and its single points in four functionals and with spin–orbit coupling, and its ions at that structure, its Hartree–Fock orbitals and its dipole in small fields, in PySCF, 3 runs (1 to 3 atoms): 40 to 470 s each on 4 vCPUs (AMD EPYC).", "CCSD(T) in a quadruple-zeta basis, in PySCF, 9 runs (1 to 3 atoms): 8 to 220 s each on 4 vCPUs (AMD EPYC).", "search over the ions' shapes, conformers and spins, with the learned potential OrbMol-v2 (3 atoms): 19 s on 4 vCPUs (AMD EPYC).", "ωB97X-D3(BJ) relaxations of a cation, with its vibrations, and its single points in four functionals and with spin–orbit coupling, in PySCF, 3 runs (1 to 3 atoms): 25 to 255 s each on 4 vCPUs (AMD EPYC, Intel Xeon).", "ωB97X-D3(BJ) relaxations of an anion, with its vibrations, and its single points in four functionals and with spin–orbit coupling, in PySCF, 3 runs (1 to 3 atoms): 28 to 346 s each on 4 vCPUs (AMD EPYC).", "a repeat of two charges' ωB97M-V single points, for the orbital between them, in PySCF (3 atoms): 46 s on 4 vCPUs (Intel Xeon)."]}